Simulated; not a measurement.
{"formula": "Mo12FeSi3", "space_group": "Pmmm", "property": "magnetic ground state among collinear orders", "method": {"name": "r²SCAN", "program": "dft", "known_error": "On metals of V to Ni other than oxides and halides in our tests, it told rightly whether a magnet has a net moment or is an antiferromagnet in 82 of 96, made strong magnets' net moments 14% too large on average, and gave moments to 13 of 22 that have no magnetic order. Its competing phases and elements may have used any of our builds. Put on one zero, their energies agreed within 0.13 meV per atom in nine of ten, but about one magnetic run in fifty ended in another state."}, "notes": ["The moments are spins alone, and a site's is that within a sphere whose radius is about 0.4 of its atom's shortest bond.", "A label such as Mo5 counts that element's sites, in the structure's order.", "r²SCAN puts the magnetic metals Cr, Fe and Co too low in energy beside many of their compounds, so one that has been made can seem unstable, most of all where that element is among its competing phases.", "Plain r²SCAN's moments in the antiferromagnetic metals that we tested were about right where the measured ones are large, but 1 to 2 μB too high where those are about 2 μB or less. Plain r²SCAN also gives moments, small or large, to many metals that have no magnetic order."], "caution": "Some of these results are doubtful; see the notes after them.", "structure": {"cell": {"a": 4.89, "b": 4.891, "c": 9.788}, "sites": [["Mo", "2m", 0, 0.2482, 0], ["Mo", "2n", 0, 0.2501, 0.5], ["Mo", "2s", 0.5, 0, 0.1256], ["Mo", "2s", 0.5, 0, 0.3749], ["Mo", "4x", 0.2489, 0.5, 0.2505], ["Fe", "1f", 0.5, 0.5, 0], ["Si", "1h", 0.5, 0.5, 0.5], ["Si", "2q", 0, 0, 0.2493]], "relaxed_in": "r²SCAN", "starting_structure": "a calculated one, made by putting other elements into a structure from the Materials Project or the Crystallography Open Database and relaxing it with the learned potential PET-OMat"}, "values": {"magnetic_order": "antiferromagnetic", "kind_of_order_is_decided_in_this_method": true, "net_moment_μB_per_formula_unit": 0.0, "site_moments_μB": {"Mo5": [0.03, -0.03], "Fe": [2.89, -2.89]}, "list_of_orders": [{"order": "the ground state's order (spins opposed in all of the Fe–Fe pairs at 4.89 Å and all at 9.78 Å)", "energy_meV_per_magnetic_atom": -110}, {"order": "spins opposed in all of the Fe–Fe pairs at 4.89 Å and none at 9.78 Å", "energy_meV_per_magnetic_atom": -104}, {"order": "spins opposed in half of the Fe–Fe pairs at 4.89 Å and all at 9.78 Å", "energy_meV_per_magnetic_atom": -72}, {"order": "spins opposed in half of the Fe–Fe pairs at 4.89 Å and none at 9.78 Å", "energy_meV_per_magnetic_atom": -64}, {"order": "parallel spins", "energy_meV_per_magnetic_atom": 0}]}, "ground_state": {"method": "r²SCAN", "program": "dft", "energy_above_hull_meV_per_atom": 16}, "notes_on_the_results": {"notes": ["By their coarse meshes of k-points, the list's energies can be several meV off.", "Spins are opposed in all of the Fe–Fe pairs at 4.89 Å and in none at 6.92 Å. The spins form alternating (111) layers, 3.3 Å apart.", "This is the lowest state found from nine collinear starts. The list's distances and energies, per Fe, are from rougher runs with fewer k-points, on the structure relaxed from parallel spins. With the two compared states relaxed and with the full k-points, this state lies 118 meV per Fe below parallel spins. The list leaves out further states, from −44 up."]}}